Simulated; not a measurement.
{"what": "Modifying a surface, as before an etch: added O, on Ge(110), with one H on each top Ge atom", "coverage": "6 O atoms in the cell, which is 4.4 per nm², or 1 for each (1×1) cell of the unreconstructed face", "series": "The coverage changes, through 1, 2, 6, 12, 24 and 36 in the cell.", "method": "Plane-wave PAW DFT in our DFT code, with a smooth cutoff centred on 570 eV, a Γ-centred 3×3 mesh, a dipole correction, and Gaussian smearing of 0.02 eV, extrapolated to zero. Slabs and gases were relaxed in r²SCAN+rVV10. RPBE, rev-vdW-DF2 and HSE06 are single points on the r²SCAN+rVV10 structures and lattice, and of those only rev-vdW-DF2 has dispersion. The cell keeps the untreated lattice, so a modified layer can be strained. Energies have no zero-point, thermal or spin–orbit terms, and none is a barrier. Each slab's energy had a search for lower electronic states, spin-polarised ones included (a lighter one in HSE06). Each gas is the lowest of a few shapes, in each functional's own lowest spin, which needn't be the measured ground state.", "starting_surface": "Ge₆₀H₂₄, over 135.8 Å². The slab was cut from the bulk crystal, with 5 atomic layers and an H-capped back. The lowest layer and its H are held.", "search": "Basin hopping with short anneals, on the learned potentials PET-MAD-XS and PET-MAD-S (1.6), which have no spin, tried 6,890 structures, with the added atoms on the surface, in its bonds and beneath it. The surface's own atoms could move, but none was added or lost. A structure didn't count if a molecule had come off, if two like added atoms had bonded, if one lay among the held atoms, or if it stood over 6 Å above the starting top. DFT calculated 16 of them and relaxed 4, with PET-MAD-S choosing the optimiser's steps. The lowest in this cell needn't be the real surface's form, nor one that it can reach.", "known_errors": "This kind's check against measurements passed for structures, and missed for energies and levels. In r²SCAN+rVV10, 25 bond lengths of adatoms on metals, Si and Ge were off by a mean 1.3% (0.03 Å), and the commonest site was right in all 30 layers, though for I on Ni(100) the lowest structure was a rebuilt one, and not the measured overlayer. It overbound H, O, Cl and I on metals by a mean 12% of the bond to the free atom (0.41 eV in 14 cases, against a mark of 8%), and by 28% in the four with a halogen. On those 14, rev-vdW-DF2 erred by 12% and RPBE by 5%. They take the lowest calculated coverage, which can be below the measured one. In r²SCAN+rVV10, eight changes of a work function, ionisation energy or electron affinity were off by a mean 38% (0.51 eV, against a mark of 25%), and 11 of 12 measured signs were right. The largest error was 87% (2.6 eV), for O on diamond, where the search found a rebuilt layer that the real surface needn't have. No binding energy was checked on a semiconductor. Against nine measured enthalpies of reactions among main-group gases, the bare electronic energies were off by a mean 2% (0.16 eV) in r²SCAN+rVV10, 8% in RPBE, 5% in rev-vdW-DF2 and 2% in HSE06. Against four of tungsten's fluorides, which also lack spin–orbit coupling, r²SCAN+rVV10 overbound by a mean 7% (0.9 eV). Removal energies haven't been checked against measurements, and aren't etch rates. They can jump by several eV between coverages, with how well the hole heals. Of about 1,600 whose remaining atoms another calculation also reached, a fifth were over 10% lower with the rest in its lowest known form. RPBE's removal energies can be far below the others'. In one test each on Si, TiN and HfO₂, relaxing the slabs in RPBE at its own volume raised them by 1, 5 and 19% (up to 0.65 eV), which closed under a fifth of that difference. A second search, twice as hard and from another seed, ended over 0.05 eV a cell above or below the first in 3 of 78 plain overlayers, and in 33 of 76 rebuilt layers. Those 33 differed by a median 3% of the mean reaction energy (0.04 eV), and four by over 10%. On the same structures and one k-point, VASP differed from our DFT code by a mean 0.7% in both 173 reaction energies (0.01 eV) and 100 removal energies (0.03 eV).", "lowest_structure_in_r²SCAN+rVV10": "The added atoms lie on the surface, and break none of its back bonds.", "reaction_energies_eV (negative is downhill)": [{"reaction": "1/2 O₂(g) → O(surface)", "mean_from_the_starting_surface": {"r²SCAN+rVV10": -2.77, "RPBE": -2.41, "rev-vdW-DF2": -2.74, "HSE06": -2.66}, "methods_on_its_sign": "they agree", "mean_from_2_to_6_in_the_cell": {"r²SCAN+rVV10": -2.83, "RPBE": -2.44, "rev-vdW-DF2": -2.79, "HSE06": -2.71}}, {"reaction": "O(g) → O(surface)", "mean_from_the_starting_surface": {"r²SCAN+rVV10": -5.6, "RPBE": -5.3, "rev-vdW-DF2": -5.82, "HSE06": -5.37}, "methods_on_its_sign": "they agree"}, {"reaction": "H₂O(g) → O(surface) + H₂(g)", "mean_from_the_starting_surface": {"r²SCAN+rVV10": -0.29, "RPBE": -0.05, "rev-vdW-DF2": -0.31, "HSE06": -0.04}, "methods_on_its_sign": "they agree"}], "taking_off_an_atom": {"about": "The energy to take one atom of the surface into the gas, alone or with ligands from within 5 Å. PET-MAD-S ranked up to 12 unlike atoms that have enough within that reach, mostly with only their own and the nearest others, and DFT relaxed what the easiest of those left behind. That had no further search, so each value is an upper bound on its reaction's energy in this cell. A lone atom was taken from a modified site. Bonds and moves are net changes, since a like atom can drop into the hole. Only these products were tried.", "from_this_surface": [{"leaves_as": "Ge(g)", "its_unpaired_electrons_in_r²SCAN+rVV10": 2, "energy_eV": {"r²SCAN+rVV10": 6.76, "RPBE": 5.77, "rev-vdW-DF2": 6.15, "HSE06": 6.64}, "methods_on_the_sign": "they agree", "bonds_cut": {"Ge–Ge": 4}, "net_bonds_gained_by_the_rest": {"Ge–Ge": 1}, "atoms_tried": 1, "largest_move_of_the_rest_Å": 1.35}, {"leaves_as": "GeO(g)", "its_unpaired_electrons_in_r²SCAN+rVV10": 0, "energy_eV": {"r²SCAN+rVV10": 3.95, "RPBE": 2.46, "rev-vdW-DF2": 3.22, "HSE06": 3.63}, "methods_on_the_sign": "they agree", "bonds_cut": {"Ge–Ge": 3, "Ge–H": 1, "Ge–O": 1, "O–H": 1}, "net_bonds_gained_by_the_rest": {"Ge–Ge": 1, "Ge–H": 2}, "its_ligands": "It had none of its 1 ligand, and took 1 from other atoms.", "atoms_tried": 3, "largest_move_of_the_rest_Å": 2.78}], "from_the_starting_surface": [{"leaves_as": "GeH(g)", "its_unpaired_electrons_in_r²SCAN+rVV10": 1, "energy_eV": {"r²SCAN+rVV10": 5.27, "RPBE": 4.0, "rev-vdW-DF2": 4.51, "HSE06": 5.09}, "methods_on_the_sign": "they agree", "bonds_cut": {"Ge–Ge": 3}, "net_bonds_gained_by_the_rest": {"Ge–Ge": 2}, "its_ligands": "It had 1 of its 1 ligand already.", "atoms_tried": 2, "largest_move_of_the_rest_Å": 1.29, "doubts": ["Some of these results are doubtful; see the notes after them."], "notes_on_the_results": {"doubts": ["It has little or no gap in r²SCAN+rVV10, and the mesh was chosen for a slab with one."]}}]}, "the_modified_layer": {"about": "All in r²SCAN+rVV10, as means over each group. For the surface's own atoms, two numbers are the values before and after the modification. Bonds are judged by distance. A back bond joins two of the starting surface's atoms, other than H and terminal groups, and counts as broken once it's 25% longer or another atom has gone into it. ICOHP (more negative for a stronger covalent bond, and not a bond energy) and the bond order ICOBI come from our DFT code's own, still provisional projection, and compare only between bonds of the same elements. Bader's charges are left out where their basins are in doubt. Löwdin's depend on the projection, and show only trends.", "added_atoms": [{"atoms": "6 O, bonded to 1 Ge and 1 H", "height_over_those_Å": 0.67, "Bader_charge_e": -1.25, "Löwdin_charge_e": -0.71, "O–Ge": {"length_Å": 1.805, "ICOHP_eV": -6.93, "ICOBI": 0.8}, "O–H": {"length_Å": 0.989, "ICOHP_eV": -9.16, "ICOBI": 0.72}}], "lowest_and_highest_added_atom_over_the_starting_top_Å": [0.11, 0.11], "mean_distance_to_the_nearest_like_added_atom_Å": {"O": 2.72}, "the_surface's_atoms": [{"atoms": "6 Ge, bonded to 1 O of the added atoms", "rise_Å": -0.02, "Bader_charge_e": [0.31, 0.65], "change_of_Löwdin_charge_e": 0.42, "back_bonds_an_atom": {"before": 3.0, "kept": 3.0}, "kept_back_bonds": {"to": "Ge", "length_Å": [2.433, 2.437], "ICOHP_eV": [-5.32, -5.36], "ICOBI": [0.921, 0.879]}}], "broken_back_bonds_in_the_cell": 0}, "levels_eV": {"about": "The edges are the highest filled and lowest empty levels on the mesh, from the vacuum over the top face. The whole slab's are often states of its untreated back, so the upper half's take only levels with a third or more of their weight above about the starting slab's middle, and can jump by 1 eV or more as a level crosses that share. They are a thin slab's, which may be surface states, and aren't the bulk's ionisation energy or electron affinity.", "edges": {"r²SCAN+rVV10": {"before": {"whole_slab": [-4.43, -3.41], "upper_half": [-4.43, -3.41]}, "after": {"whole_slab": [-5.22, -4.19], "upper_half": [-5.22, -4.19]}}, "HSE06": {"before": {"whole_slab": [-4.59, -3.19], "upper_half": [-4.59, -3.19]}, "after": {"whole_slab": [-5.42, -4.01], "upper_half": [-5.42, -4.01]}}}, "rise_of_the_vacuum_level_over_the_held_atoms'_potential": {"r²SCAN+rVV10": 0.81, "RPBE": 0.75, "rev-vdW-DF2": 0.79, "HSE06": 0.85}}, "other_structures": {"others_that_r²SCAN+rVV10_relaxed_to_within_0.01_to_0.2_eV_a_cell": 0, "some_with_other_sites_or_bonds (which needn't be the next lowest)": [{"r²SCAN+rVV10_energy_above_this_one_eV_a_cell": 0.79, "added_atoms": "5 O bonded to 1 Ge and 1 H; 1 O bonded to 2 Ge. Broken bonds of the surface's own: 1."}]}, "structure": {"about": "Relaxed in r²SCAN+rVV10, in Cartesian Å, and without its 48 deepest atoms.", "cell": [[12.0, 0.0, 0.0], [0.0, 11.313, 0.0], [0.0, 0.0, 30.0]], "added": ["O 6.14 0.22 12.55", "O 10.14 0.22 12.55", "O 2.14 0.22 12.55", "O 4.14 9.69 12.55", "O 0.14 9.69 12.55", "O 8.14 9.69 12.55"], "others": ["H 3.37 10.31 12.59", "H 11.37 10.31 12.59", "H 5.37 10.91 12.59", "H 7.37 10.31 12.59", "H 9.37 10.91 12.59", "H 1.37 10.91 12.59", "H 4.00 3.64 12.50", "H 10.00 6.26 12.50", "H 8.00 3.64 12.50", "H 12.00 3.64 12.50", "H 6.00 6.26 12.50", "H 2.00 6.26 12.50", "Ge 4.01 2.76 11.24", "Ge 8.01 2.76 11.24", "Ge 0.01 2.76 11.24", "Ge 10.01 7.14 11.24", "Ge 6.01 7.14 11.24", "Ge 2.01 7.14 11.24", "Ge 6.02 1.37 11.17", "Ge 10.02 1.37 11.17", "Ge 2.02 1.37 11.17", "Ge 4.02 8.54 11.17", "Ge 8.02 8.54 11.17", "Ge 0.02 8.54 11.17", "Ge 2.00 5.67 9.27", "Ge 6.00 5.67 9.27", "Ge 10.00 5.67 9.27", "Ge 4.00 4.23 9.27", "Ge 8.00 4.23 9.27", "Ge 0.00 4.23 9.27", "Ge 6.00 11.31 9.15", "Ge 2.00 11.31 9.15", "Ge 10.00 11.31 9.15", "Ge 4.00 9.90 9.15", "Ge 8.00 9.90 9.15", "Ge 12.00 9.90 9.15"]}, "run_times": ["r²SCAN+rVV10 relaxation of the starting surface in our DFT code, with other functionals' single points (84 atoms): 1,181 s on 16 vCPUs (AMD EPYC).", "r²SCAN+rVV10 relaxations of a gas in our DFT code, with other functionals' single points, 7 runs (1 to 3 atoms): 29 to 800 s each on 8 vCPUs (AMD EPYC).", "relaxations with the treatment undone, on the learned potential PET-MAD-S (1.6): 32 s on 16 vCPUs (AMD EPYC).", "r²SCAN+rVV10 relaxations of the surfaces that products leave behind, in our DFT code, with other functionals' single points (82 atoms): 1,580 s on 16 vCPUs (AMD EPYC).", "HSE06 single points in our DFT code, from r²SCAN+rVV10's states, 2 runs (84 to 90 atoms): 108 to 161 s each on one H100.", "a look for atoms to remove, on the learned potential PET-MAD-S (1.6): 17 s on 16 vCPUs (Intel Xeon).", "basin hopping on the learned potentials PET-MAD-XS and PET-MAD-S (1.6), 2 runs (90 atoms): 883 to 981 s each on 16 vCPUs (AMD EPYC, Intel Xeon).", "r²SCAN+rVV10 relaxations of a coverage's candidates in our DFT code, with other functionals' single points (90 atoms): 3,383 s on 16 vCPUs (AMD EPYC).", "r²SCAN+rVV10 relaxations of the surfaces that products leave behind, in our DFT code, with other functionals' single points (89 atoms): 7,574 s on 32 vCPUs (Intel Xeon 6975P-C)."]}